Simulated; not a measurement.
{"formula": "Ti3Sb2(PO4)6", "space_group": "R3", "property": "Mössbauer parameters", "of": {"nucleus": "121Sb"}, "method": {"name": "r²SCAN", "program": "dft", "known_error": "In our tests its isomer shifts missed 16 measured ones by 0.5 mm/s on average, and its quadrupole couplings missed 83 measured ones of various elements, three of them Sb's, by 10% in the median."}, "notes": ["The parameters are for atoms at rest. Velocities are for the γ ray of 37.13 keV. The coupling is eQVzz, for the ground level's tabulated quadrupole moment Q of −543 mb (Stone, IAEA, INDC(NDS)-0833, 2021). A site's number counts its element's sites in the structure's order.", "The isomer shift is against InSb, from the density at the nucleus by a straight line that is fitted to the measured shifts of 16 sites. In our tests that line put InSb itself at +0.47 mm/s, and not at zero. How well it ranks similar crystals hasn't been tested.", "Spin–orbit coupling is left out, which can move the gradients at and beside Sb. In our tests it moved some heavy elements' by next to nothing, and Bi's in Bi₂Se₃ by over half.", "The remaining notes are on the crystal's structure and ground state.", "The gap in r²SCAN is typically 20 to 30% too narrow, by our tests."], "caution": "The crystal's structure or ground state is in some doubt; see the notes after the results.", "structure": {"cell": {"a": 8.397, "c": 22.856}, "sites": [["Ti", "3a", 0, 0, 0], ["Ti", "3a", 0, 0, 0.2061], ["Ti", "3a", 0, 0, 0.5248], ["Sb", "3a", 0, 0, 0.375], ["Sb", "3a", 0, 0, 0.8193], ["P", "9b", 0.0156, 0.7243, 0.1049], ["P", "9b", 0.0245, 0.3357, 0.2802], ["O", "9b", -0.0131, 0.1787, 0.5645], ["O", "9b", -0.0706, 0.1459, 0.2508], ["O", "9b", 0.0519, 0.833, 0.0491], ["O", "9b", 0.0504, 0.8428, 0.158], ["O", "9b", 0.0718, 0.8494, 0.7714], ["O", "9b", 0.1202, 0.3326, 0.3348], ["O", "9b", 0.1817, 0.4566, 0.621], ["O", "9b", 0.1537, 0.6505, 0.1114]], "relaxed_in": "r²SCAN", "starting_structure": "a calculated one from the Materials Project"}, "values": {"sites": {"Sb1": {"isomer_shift_mm_per_s": -9.38, "quadrupole_coupling_mm_per_s": 9.45, "Vzz_1e21_V_per_m2": -21.6, "asymmetry": 0, "Vzz_axis": "along c"}, "Sb2": {"isomer_shift_mm_per_s": -4.45, "quadrupole_coupling_mm_per_s": 12.52, "Vzz_1e21_V_per_m2": -28.6, "asymmetry": 0, "Vzz_axis": "along c"}}, "mean_isomer_shift_mm_per_s": -6.92}, "ground_state": {"method": "r²SCAN", "program": "dft", "energy_above_hull_meV_per_atom": 70, "magnetic_order": "none"}, "notes_on_the_results": {"notes": ["By Löwdin's projections, Sb1's valence shell holds 1.87 s and 1.53 p electrons, of which the p orbital along the axis of Vzz holds 0.60 electrons, and the two across it 0.46 each on average; Sb2's valence shell holds 1.75 s and 1.65 p electrons, of which the p orbital along the axis of Vzz holds 0.74 electrons, and the two across it 0.45 each on average. These counts move charge from anions to cations, so they compare only between sites with like neighbours, and to about 0.03 electron. In our tests such counts followed large changes of a gradient, but not always those of about 10%. In a few test crystals an s electron was worth about −19 mm/s of shift, and a p electron +1.", "The remaining notes are on the crystal's structure and ground state.", "The crystal's relaxation moved far from the starting structure."]}, "run_times": {"this_property": ["r²SCAN single point with electric field gradients (35 atoms, 98 k-points): 23 s on 16 vCPUs (Intel Xeon).", "r²SCAN single point (35 atoms, 98 k-points): 39 s on 16 vCPUs (Intel Xeon).", "Together these used 17 vCPU-minutes."]}}